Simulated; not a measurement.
{"formula": "Tl2TaSCl5", "space_group": "I4mm", "property": "band gap", "method": {"name": "HSE06, without phonons or spin–orbit coupling, but for the values that name the coupling", "program": "dft", "known_error": "We have no test on such crystals, and in our tests on other compounds of early transition metals HSE06 was usually wider than the measured gap, mostly an edge of absorption, by 0.4 to 1.0 eV."}, "notes": ["The change that spin–orbit coupling makes to the gap is from HSE06 made self-consistent with it.", "In our tests on five halides of Tl or Pb, HSE06's gap with the coupling was 0.4 to 1.0 eV narrower than the measured one.", "Coordinates of k are in the reciprocal axes of the conventional cell."], "values": {"band_gap_eV": 2.92, "gap_type": "indirect", "valence_top_at": "zone-boundary point k = (0.5, 0.5, 0)", "conduction_bottom_at": "Γ", "least_direct_gap_eV": 3.3, "least_direct_gap_at": "Γ", "band_gap_with_spin_orbit_eV": 2.88, "least_direct_gap_with_spin_orbit_eV": 3.26}, "structure": {"cell": {"a": 6.771, "c": 10.273}, "sites": [["Tl", "4b", 0, 0.5, 0], ["Ta", "2a", 0, 0, 0.2324], ["S", "2a", 0, 0, 0.0171], ["Cl", "2a", 0, 0, 0.4867], ["Cl", "8c", 0.2474, 0.2474, 0.2584]], "relaxed_in": "r²SCAN+rVV10", "starting_structure": "a calculated one from the Alexandria database"}, "ground_state": {"method": "r²SCAN+rVV10", "program": "dft", "energy_above_hull_meV_per_atom": 0, "band_gap_eV": 2.28, "band_gap_with_spin_orbit_eV": 2.24, "magnetic_order": "none"}, "run_times": {"this_property": ["HSE06 single point with band energies (9 atoms, 75 k-points, bands at 4 k-points): 17 s on 16 vCPUs (AMD EPYC).", "HSE06 single point (9 atoms, 16 k-points): 5 s on 16 vCPUs (AMD EPYC).", "HSE06+SOC single point (9 atoms, 16 k-points): 58 s on 16 vCPUs (Intel Xeon).", "Together these used 21 vCPU-minutes."]}}